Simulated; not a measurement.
{"formula": "Bi2CoSnO6", "space_group": "P2_1/c", "property": "band gap", "method": {"name": "HSE06, without phonons or spin–orbit coupling, but for the values that name the coupling", "program": "dft", "known_error": "In our tests on 44 magnetic insulators of 3d metals, HSE06 missed the measured gap, mostly an edge of absorption, by 0.7 eV on average, and was usually too wide."}, "notes": ["Whether the gap is direct is judged in the zone of the magnetic cell, which is twice as large as the crystal's primitive cell and folds its bands.", "Excitations within a partly filled d shell can absorb light far below this gap.", "That is with the moments along c, and is only an estimate, since a magnet's band edges may be other states in the two methods.", "The remaining notes are on the crystal's structure and ground state.", "r²SCAN+U can choose the wrong magnetic order, or give one to a crystal that really has none."], "caution": "The crystal's structure or ground state is in some doubt; see the notes after the results.", "structure": {"cell": {"a": 5.52, "b": 5.895, "c": 9.603, "beta": 124.59}, "sites": [["Bi", "4e", 0.2408, 0.0475, 0.751], ["Co", "2a", 0, 0, 0], ["Sn", "2d", 0.5, 0, 0.5], ["O", "4e", 0.1361, 0.1825, 0.4506], ["O", "4e", 0.2743, 0.696, 0.4475], ["O", "4e", 0.3668, 0.0367, 0.2507]], "relaxed_in": "r²SCAN+U (U = 2.3 eV on Co)", "starting_structure": "a calculated one from the Alexandria database"}, "values": {"band_gap_eV": 3.79, "gap_type": "indirect", "least_direct_gap_eV": 3.83, "band_gap_with_spin_orbit_eV": 3.36, "sizes_of_the_largest_moments_within_atomic_spheres_μB": {"Co": 2.64}}, "ground_state": {"method": "r²SCAN+U", "program": "dft", "energy_above_hull_meV_per_atom": 50, "band_gap_eV": 3.12, "band_gap_with_spin_orbit_eV": 2.69, "magnetic_order": "antiferromagnetic"}, "notes_on_the_results": {"notes": ["The gap with spin–orbit coupling is HSE06's, less the 0.43 eV that the coupling takes from the gap in r²SCAN+U on this structure.", "The remaining notes are on the crystal's structure and ground state.", "The ground state's band edges weren't searched for again with spin–orbit coupling, so its gap with that may be too wide."]}, "run_times": {"this_property": ["HSE06 single point with band energies (40 atoms, 12 k-points, bands at 8 k-points, spin-polarised): 2.2 min on 32 vCPUs (AMD EPYC)."]}}